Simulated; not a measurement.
{"step": "Si3H8* → SiH3SiH2SiH2* + H*", "covered_by": "CH2CHCH2*, 6 in the cell, or 3.8 a nm²", "face": "PtSi(011)", "about": "Part of a network of reactions for the thermal atomic layer deposition of PtSi on itself. The slab was cut from the crystal at rev-vdW-DF2's lattice (a = 5.657, b = 3.626, c = 5.967 Å), and is 8.2 Å thick, with its lowest 50% of atoms held and Si outermost. In rev-vdW-DF2 it had the lowest surface energy of 37 endings of 9 low-index faces that aren't polar, each in its smallest cell, at chemical potentials midway between those of the film's equilibria with its two neighbouring solids. In rev-vdW-DF2's tests of this slab with Cl, CO and an adatom, a finer k-mesh than the energies' moved an energy of adsorption by up to 0.02 eV (1.4%), and more held layers by 0.11 eV (9.7%), where the percentages are of those energies' mean size.", "method": "Plane-wave PAW DFT in our DFT code. rev-vdW-DF2 made the structures and vibrations, from starts that learned potentials proposed, and r²SCAN+rVV10, optB88-vdW and RPBE are single points on those structures. optB88-vdW is close kin to rev-vdW-DF2, so their agreement shows little. RPBE has no dispersion, so it binds large fragments too weakly, to the slab and to each other. A star marks what is adsorbed. Energies are electronic, with no zero-point energy unless they say so. PET-MAD ran with D3 dispersion. The slab is Pt48Si48, with its lowest 48 atoms held, in a cell of 1.58 nm² by 27.5 Å, with a dipole correction. Its k-mesh is 2×2 shifted for structures and 2×2 shifted for energies, which are extrapolated from a Gaussian smearing of 0.2 eV. Each energy had a search for lower electronic states. rev-vdW-DF2's also tested for a magnet, and the other methods have spin only where it found one. In a bond or a structure the slab's atoms are marked (s) and the layer's (l), and z is from the slab's highest atom under the layer alone. Atoms count as bonded within 1.22 times the sum of their covalent radii plus 0.1 Å, and hollows of different stacking aren't told apart. Wavenumbers are with the slab held still, so by the reduced mass the stretch of a bond to one of its atoms is too low, by up to about half where that atom is much the lighter. The layer is held still too, so the stretch of a heavy atom's bond to one of its light atoms can be several times too low. The layer's copies are spectators, and whatever the equation names is added to them. Every structure has that same count, which stay whole on the slab but are arranged anew, and its energy is taken against the layer alone, as its own search arranged it, which needn't be the lowest way. What is added can squeeze the spectators into the rest of a small cell, which can cost more than on a wide face at this coverage. Only a metal atom that is added, bare or in a complex, may bond to spectators, and not if one of its ligands is their like. Any other bond to one counts as another species, and so as another step. Whether such a layer would form, or last at a process's temperature, isn't tested here. Each reactant and product is at its lowest found, in a cell of its own with the whole layer. But Si3H8* was sought by landing the free molecule, so a lower form may lie behind a barrier. A path may pass through such a form, and the values still count from the given one.", "the_layer_alone_in_rev-vdW-DF2": {"copies_by_their_bonds": {"C to 1 Si": 4, "C to 1 Pt; C to 1 Si (×2)": 2}}, "search": "The learned potential PET-MAD began 18 scans and 40 guesses with the bonds half made, tried tops in 112 further arrangements of the spectators, and refined the lowest. A further search put DFT's top on the clean face among the spectators. DFT tried only the lowest few paths, and a lower one may exist. Moves between sites, of the spectators too, are taken to be faster than the step.", "known_errors": ["Against 15 barriers of small molecules on Ru, Rh, Ir and NiAl, derived from measurements (three are those of functionals that match molecular beams, one of them RPBE), the mean absolute error was 0.41 eV (46% of the mean size) in rev-vdW-DF2, 0.50 (55%) in r²SCAN+rVV10, 0.35 (39%) in optB88-vdW and 0.16 (18%) in RPBE. On average rev-vdW-DF2 put the 7 from the gas 0.56 eV (77%) too low, the 5 splittings on the surface 0.29 eV (31%) too low and the 3 recombinations 0.28 eV (22%) too high. In rev-vdW-DF2, 29 differences between them of over 0.2 eV (0.87 on average) were 58% off, and 86% had the right sign. So rev-vdW-DF2 missed our pass mark (0.2 eV and 25%, with differences under 50% off and 85% right in sign). RPBE met it. Trends between faces are barely tested. No measured case had a halogen, a precursor or a large ligand, or was on Mo or a silicide.", "That check is of clean faces. Among spectators only two values were checked, water's binding among O on Ru and CO's barrier to burning among O on Rh (with 0.44 of a layer, against the measured 0.5), and the mean absolute error was 0.18 eV (20% of the mean size) in rev-vdW-DF2, 0.33 (37%) in r²SCAN+rVV10, 0.18 (21%) in optB88-vdW and 0.27 (30%) in RPBE. These are too few for a pass.", "A lower arrangement may exist. A fragment that is no step's reactant has seldom had such a start.", "Of 161 random states and tops on covered faces, a search twice as long from another seed found one lower by over 0.1 eV for 29 (18%), by 1.12 eV at most, and only a higher one for 25. It found one for 1 of the 2 that had none.", "In 14 random cases with no spin in the narrower cells, VASP's r²SCAN+rVV10 gave the saddles' heights over their two ends within 0.008 eV of this program's on average (1.0% of their mean size), and 0.04 eV at worst."], "outcome": "The top is a saddle that was converged on DFT's forces, with a negative curvature along its mode. DFT relaxations from its two sides gave the structures before and after it. Those could stop at 0.05 eV/Å, so either may be a shelf and no true minimum.", "top_above_the_reactants_eV": {"covered": {"rev-vdW-DF2": 0.73, "r²SCAN+rVV10": 0.71, "optB88-vdW": 0.86, "RPBE": 1.44, "range": "0.73 eV, 78% of their mean size (0.15 eV without RPBE)"}, "clean": {"rev-vdW-DF2": 0.29, "r²SCAN+rVV10": 0.18, "optB88-vdW": 0.37, "RPBE": 0.42}}, "top_above_the_free_molecule_eV": {"covered": {"rev-vdW-DF2": 0.25, "r²SCAN+rVV10": 0.22, "optB88-vdW": 0.2, "RPBE": 1.75, "range": "1.55 eV, 256% of their mean size (0.05 eV without RPBE)", "signs": "agree"}, "clean": {"rev-vdW-DF2": -0.2, "r²SCAN+rVV10": -0.33, "optB88-vdW": -0.22, "RPBE": 0.72}}, "top_above_the_products_eV": {"covered": {"rev-vdW-DF2": 1.23, "r²SCAN+rVV10": 1.27, "optB88-vdW": 1.59, "RPBE": 1.84, "range": "0.61 eV, 41% of their mean size (0.36 eV without RPBE)"}, "clean": {"rev-vdW-DF2": 1.66, "r²SCAN+rVV10": 1.86, "optB88-vdW": 1.69, "RPBE": 1.78}}, "reaction_energy_eV": {"covered": {"rev-vdW-DF2": -0.5, "r²SCAN+rVV10": -0.56, "optB88-vdW": -0.73, "RPBE": -0.4, "range": "0.33 eV, 60% of their mean size (0.23 eV without RPBE)", "signs": "agree"}, "clean": {"rev-vdW-DF2": -1.37, "r²SCAN+rVV10": -1.68, "optB88-vdW": -1.32, "RPBE": -1.36}}, "rise_of_the_top_from_the_clean_face_eV": {"rev-vdW-DF2": 0.45, "r²SCAN+rVV10": 0.55, "optB88-vdW": 0.42, "RPBE": 1.03, "range": "0.61 eV, 100% of their mean size (0.13 eV without RPBE)", "signs": "agree"}, "rates": {"about": "By transition-state theory, at kT/h over the highest in free energy of the top and the two sides, with no tunnelling, diffusion or count of equivalent paths. Where two fragments meet, a constant is per site, and is to be multiplied by both coverages. The adsorbate's atoms vibrate harmonically on a rigid slab, with imaginary modes and those under 50 cm⁻¹ raised to that, which understates the entropy of what is loosely bound. They leave out the layer's own vibrations and the entropy of its arrangements.", "°C": [200, 300, 400], "forward": {"rev-vdW-DF2_zero_point_change_to_the_top_eV": -0.04, "rev-vdW-DF2_prefactor_over_the_top_at_300_°C_per_s": "8.4e+10", "log10_rate_constant_per_s": {"rev-vdW-DF2": [3.6, 4.9, 5.7], "r²SCAN+rVV10": [3.8, 5.0, 5.9], "optB88-vdW": [2.2, 3.7, 4.7], "RPBE": [-4.0, -1.4, 0.4], "range": [7.8, 6.4, 5.5], "range_without_RPBE": [1.6, 1.3, 1.2]}}, "backward": {"rev-vdW-DF2_zero_point_change_to_the_top_eV": -0.04, "rev-vdW-DF2_prefactor_over_the_top_at_300_°C_per_s": "1.3e+12", "log10_rate_constant_per_s": {"rev-vdW-DF2": [-0.6, 1.6, 3.2], "r²SCAN+rVV10": [-1.0, 1.3, 2.9], "optB88-vdW": [-4.4, -1.5, 0.5], "RPBE": [-7.1, -3.8, -1.4], "range": [6.5, 5.4, 4.6], "range_without_RPBE": [3.8, 3.1, 2.7]}}, "from_the_gas": {"about": "Of an ideal gas that is trapped at every collision, and then either leaves or takes this step, on 15 sites a nm². It assumes a free way to where the path begins, which may be a ready hole in the layer, so the real chance may be orders of magnitude lower.", "collisions_per_site_and_s_at_10_Pa": [8400.0, 7600.0, 7000.0], "log10_chance_per_collision_if_the_way_in_is_free": {"rev-vdW-DF2": [-8.5, -7.9, -7.5], "r²SCAN+rVV10": [-8.2, -7.7, -7.3], "optB88-vdW": [-8.1, -7.6, -7.2], "RPBE": [-24.5, -21.1, -18.7], "range": [16.4, 13.5, 11.5], "range_without_RPBE": [0.4, 0.3, 0.3]}}}, "in_rev-vdW-DF2": {"apart": {"Si3H8*": "it lies clear of the slab", "H*": "H to 1 Si", "SiH3SiH2SiH2*": "Si to 1 Si"}, "along_the_path": {"before": {"eV_against_the_top_on_the_structures_mesh": -0.7, "parting_Si1–H4_Å": 1.5, "bonded": "it lies clear of the slab"}, "top": {"eV_against_the_top_on_the_structures_mesh": 0.0, "parting_Si1–H4_Å": 1.79, "bonded": "Si to 2 Pt; H to 1 Pt"}, "after": {"eV_against_the_top_on_the_structures_mesh": -0.36, "parting_Si1–H4_Å": 2.78, "bonded": "Si to 1 Pt; H to 1 Pt"}}, "at_the_top": {"bonds_to_the_slab_Å": {"Si1–Pt(s)": [2.61, 2.92], "H4–Pt(s)": [1.72]}, "own_bonds_Å": {"Si1–H2": 1.5, "Si1–H3": 1.5, "Si1–H4": 1.79, "Si1–Si5": 2.42, "Si5–H6": 1.51, "Si5–H7": 1.5, "Si5–Si8": 2.35, "Si8–H9": 1.5, "Si8–H10": 1.5, "Si8–H11": 1.5}, "bader_charge_e": 0.11, "bader_charges_e": {"Si1": 1.78, "Si5": 1.2, "Si8": 1.9}, "work_function_eV": {"the_layer_alone": 4.15, "with_it": 4.3}, "wavenumbers_cm-1": "24 55 60 95 106 153 173 189 322 332 426 430 451 477 537 634 653 693 718 795 848 863 894 917 920 1488 2079 2087 2117 2132 2138 2148 2152", "to_the_nearest_spectators_Å": ["H2–H(l) 2.18", "H9–H(l) 2.27", "H3–H(l) 2.43"], "structure_Å": "Si1 0.00 0.00 1.53; H2 1.12 -0.82 2.11; H3 0.37 1.45 1.52; H4 -1.66 -0.29 0.93; Si5 -1.09 -0.01 3.68; H6 0.00 0.56 4.55; H7 -2.25 0.94 3.82; Si8 -1.72 -2.03 4.68; H9 -2.69 -2.79 3.83; H10 -0.53 -2.91 4.90; H11 -2.37 -1.78 6.00; Pt(s) 0.77 -0.74 -0.85; Pt(s) -1.90 0.26 -0.68; H(l) 3.13 -0.07 2.48; H(l) -4.17 -2.98 2.12; H(l) 1.77 3.40 1.86"}}, "notes": ["The two faces' tops are bound in unlike ways, so their difference includes a change of path.", "In RPBE the reactant lies above the free molecule at this structure, so barriers and rates from that state mean little there."], "doubts": ["Some of these results are doubtful; see the notes after them."], "notes_on_the_results": {"doubts": ["On a rigid slab the saddle has no imaginary mode, so its lowest one is left out of the rates."]}, "run_times": ["a search for a fragment's layers with the learned potential PET-MAD (208 atoms): 12,442 s on 16 vCPUs (AMD EPYC).", "anneals by molecular dynamics, and relaxations with a learned potential, and not DFT (144 atoms): 141 s on one shared H100.", "relaxations with a learned potential, and not DFT (144 atoms): 2 s on one shared H100.", "rev-vdW-DF2 relaxation of a slab in our DFT code, 5 runs (144 atoms): 280 to 776 s each on 16 vCPUs (AMD EPYC, Intel Xeon).", "rev-vdW-DF2 single point on a slab in our DFT code, with a search for lower electronic states, 3 runs (144 to 155 atoms): 88 to 494 s each on 16 vCPUs (AMD EPYC, Intel Xeon).", "a search for a fragment's poses with the learned potential PET-MAD (107 atoms): 632 s on 16 vCPUs (AMD EPYC).", "a search for a step's saddles with the learned potential PET-MAD, 3 runs (107 to 155 atoms): 1,270 to 3,771 s each on 16 vCPUs (AMD EPYC, Intel Xeon).", "a search for a fragment's poses among spectators with the learned potential PET-MAD (155 atoms): 994 s on 16 vCPUs (AMD EPYC).", "rev-vdW-DF2 search for a saddle and its ends in our DFT code, with the learned potential PET-MAD choosing the steps, 3 runs (155 atoms): 1,111 to 4,472 s each on 16 vCPUs (Intel Xeon).", "r²SCAN+rVV10 single point on a slab in our DFT code, with a search for lower electronic states, 2 runs (144 to 155 atoms): 263 to 264 s each on 16 vCPUs (AMD EPYC, Intel Xeon).", "optB88-vdW single point on a slab in our DFT code, with a search for lower electronic states, 2 runs (144 to 155 atoms): 92 to 111 s each on 16 vCPUs (AMD EPYC, Intel Xeon).", "RPBE single point on a slab in our DFT code, with a search for lower electronic states, 2 runs (144 to 155 atoms): 64 to 68 s each on 16 vCPUs (AMD EPYC, Intel Xeon).", "rev-vdW-DF2 force constants of an adsorbate by finite differences in our DFT code, 2 runs (155 atoms): 781 to 1,152 s each on 16 vCPUs (Intel Xeon)."]}